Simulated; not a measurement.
{"property": "XPS core-level shifts at a defect", "host": "Hf₀.₅Zr₀.₅O₂ in hafnia's polar orthorhombic form, with Hf and Zr in alternate (001) planes", "formula": "HfZrO4", "space_group": "Pc", "defect": "N on a site of O next to Sc on a site of Hf", "symbol": "N_O–Sc_Hf(0)", "charge": 0, "series": ["Core-level shifts of Sc in Hf₀.₅Zr₀.₅O₂ in hafnia's polar orthorhombic form, with Hf and Zr in alternate (001) planes", "Core-level shifts of N in Hf₀.₅Zr₀.₅O₂ in hafnia's polar orthorhombic form, with Hf and Zr in alternate (001) planes", "Core-level shifts of the host's atoms around a guest on a site of O next to Sc on a site of Hf in Hf₀.₅Zr₀.₅O₂ in hafnia's polar orthorhombic form, with Hf and Zr in alternate (001) planes"], "method": "Every value is calculated by DFT, and not measured, in the plane-wave PAW program VASP 6.6.1. The cell has 144 sites, on a lattice from r²SCAN in our DFT code, with one mean-value k-point, a cutoff of 410 eV and the PAW files Hf_sv_GW, N, O, Sc_sv and Zr_sv. The start is the lowest state of this charge in an earlier search of many sites, shapes and spins, in r²SCAN and HSE06. Its relaxation is in the meta-GGA r²SCAN, as a closed shell. That state's bonds, charges and core levels are used to choose at most three atoms, within 5.5 Å of the defect. On that structure, r²SCAN, the screened hybrid HSE06 and the GGA PBEsol give each one's binding energy as the difference of two total energies (ΔSCF), without and with a whole core hole. Its electron leaves the cell, the valence electrons relax, and the atoms and the other core electrons are held. The hole has no spin, and there is no spin–orbit coupling. Such an energy holds a constant of the PAW file, so only its shift is given, from a reference in the same supercell. Our own code aligns each cell with the perfect one by its far atoms' core levels, and takes out the potential of a charged defect's images, as Kumagai and Oba's point charges (Phys. Rev. B 89, 195205) in the crystal's calculated static permittivity. Bader charges are from critic2, with the smooth valence density summed in the whole density's basins, so they can differ from all-electron ones. The warm-ups start from neutral atoms' density, which in a charged cell draws a harmless warning from VASP's mixer (BRMIX).", "definitions": "A positive shift is to a higher binding energy. It's that between two peaks of one sample, with one Fermi level, in the limit of few defects. A defect that moves the Fermi level also moves all the peaks together, which isn't counted. A charged defect's own potential is counted, with no screening by free carriers or by a nearby defect of the other sign. The initial-state part is from the Kohn–Sham core level in the ground state, and the screening part is the rest, which is negative where the electrons screen the hole better than at the reference. The final state is the one that an SCF with a closed shell reached, and there are no satellites, widths or intensities. Few atoms lie beside a dilute defect, so a shift doesn't show that its peak could be seen. A small v is a vacancy.", "lab_check": "This method missed its lab check, whose mark was a mean miss of 25%. On 36 shifts of a host's atom with one or two known bonds changed, r²SCAN's mean miss was 0.63 eV, or 56% of the measured shifts' mean size (59% in HSE06 and 52% in PBEsol). Of the 34 that were measured at 0.3 eV or more, it gave 33 the right sign and 1 almost no shift, but it gave the smaller shift of Si–H in silicon the wrong sign. All are lines of O, C, Si, Ge or As, so no metal's line was checked, and none was measured at a lone defect in a bulk crystal. They are of the same bond at a surface, at an interface or in a film, where its strain, screening and charge differ. Our shift was too large in 13 of the 14 where our defect was charged (mostly O–H), and too small in 15 of the 22 where it was neutral. On 6 shifts between two forms of a guest, mostly in heavily doped or implanted samples, r²SCAN's mean miss was 2.55 eV (89%), with every sign right. Most of that miss is from two shifts in SiO₂ between forms of opposite charge, which it made about 2.5 times too large.", "known_error": "In our tests in r²SCAN, a cell about twice as large moved 35 shifts at 16 charged defects by a mean 0.02 eV (1.5% of their mean size) and at most 0.08, and 12 shifts at 6 neutral ones by a mean 0.04 eV (6%) and at most 0.15, at a deep defect in silicon. A cutoff of 600 eV with harder PAW files for the light elements moved 20 shifts by a mean 0.01 eV (0.7%). Like atoms' core levels in the perfect cells differ by up to 0.04 eV, and mostly by under 0.01, so a shift of under 0.1 eV means little. Searching 61 defects again, with three times the random moves, found a lower state at 7 of their 183 stable charges (4%).", "lines": [{"line": "Sc 2p", "atom": "Sc1", "which": "the defect's own Sc", "neighbours_in_r²SCAN": "6 O at 2.02 to 2.26 Å and 1 N at 2.21 Å", "Bader_charge_in_r²SCAN_e": 2.06, "against": "the line of Sc_Hf(-1) in the same crystal", "shift_eV": {"r²SCAN": -0.41, "HSE06": -0.46, "PBEsol": -0.37}, "agreement_between_methods": "The three methods agree on the sign. They span 0.09 eV, or 22% of their mean size.", "parts_in_r²SCAN_eV": {"initial_state": -0.34, "screening": -0.07}, "alignment_and_images_included_in_r²SCAN_eV": 0.15, "reference_sites_in_r²SCAN": [{"neighbours": "7 O at 2.07 to 2.33 Å", "Bader_charge_e": 2.12}]}, {"line": "N 1s", "atom": "N2", "which": "the defect's own N", "neighbours_in_r²SCAN": "1 O at 1.52 Å, 1 Hf at 2.13 Å, 1 Sc at 2.21 Å and 2 Zr at 2.25 to 2.84 Å", "Bader_charge_in_r²SCAN_e": -0.98, "against": "the line of N_O(-1) in the same crystal", "shift_eV": {"r²SCAN": 2.33, "HSE06": 2.34, "PBEsol": 2.21}, "agreement_between_methods": "The three methods agree on the sign. They span 0.13 eV, or 6% of their mean size.", "parts_in_r²SCAN_eV": {"initial_state": 2.11, "screening": 0.22}, "alignment_and_images_included_in_r²SCAN_eV": 0.08, "reference_sites_in_r²SCAN": [{"neighbours": "2 Hf at 2.09 to 2.18 Å, 2 Zr at 2.10 to 2.17 Å and 4 O at 2.57 to 2.69 Å", "Bader_charge_e": -1.66}]}, {"line": "O 1s", "atom": "O3", "which": "the O whose bonds the defect changes most, or one of several such, which is on or near a site of its own, 1.5 Å from the nearest part of the defect", "neighbours_in_r²SCAN": "1 N at 1.52 Å, 1 Sc at 2.02 Å and 1 Zr at 2.13 Å", "Bader_charge_in_r²SCAN_e": -0.93, "against": "the line of O on the same kind of site in the perfect crystal", "shift_eV": {"r²SCAN": 1.47, "HSE06": 1.47, "PBEsol": 1.47}, "shift_from_the_mean_line_of_all_its_sites_eV": {"r²SCAN": 1.25, "HSE06": 1.23, "PBEsol": 1.24}, "agreement_between_methods": "The three methods agree on the sign. They span 0.00 eV, or 0% of their mean size.", "parts_in_r²SCAN_eV": {"initial_state": 1.54, "screening": -0.07}, "alignment_and_images_included_in_r²SCAN_eV": -0.05, "reference_sites_in_r²SCAN": [{"share": 0.25, "neighbours": "2 Hf at 2.12 to 2.24 Å and 2 Zr at 2.15 to 2.26 Å", "Bader_charge_e": -1.34, "shift_from_the_mean_eV": 0.21}, {"share": 0.25, "neighbours": "2 Hf at 2.13 to 2.25 Å and 2 Zr at 2.13 to 2.26 Å", "Bader_charge_e": -1.34, "shift_from_the_mean_eV": 0.23}, {"is_this_atom's": true, "share": 0.25, "neighbours": "2 Hf at 2.04 to 2.13 Å and 1 Zr at 2.17 Å", "Bader_charge_e": -1.32, "shift_from_the_mean_eV": -0.22}, {"share": 0.25, "neighbours": "2 Zr at 2.04 to 2.16 Å and 1 Hf at 2.13 Å", "Bader_charge_e": -1.32, "shift_from_the_mean_eV": -0.22}]}], "structure_in_r²SCAN": {"shape": "One Sc lies on a 7-fold site of Hf, with 6 O at 2.02 to 2.26 Å and 1 N at 2.21 Å. One N lies 0.41 Å from a 3-fold site of O, with 1 O at 1.52 Å, 1 Hf at 2.13 Å, 1 Sc at 2.21 Å and 2 Zr at 2.25 to 2.84 Å. Those two atoms are 2.21 Å apart. Of the host's other atoms, these have drawn apart: Hf–O from 2.14 to 3.09 Å. The site of O that holds N is of kind 3 of 4, which has 2 Hf at 2.04 to 2.13 Å and 1 Zr at 2.17 Å in the perfect crystal.", "largest_force_eV_per_Å": 0.03, "triplet_above_the_closed_shell_at_this_structure_and_k_point_eV": 3.4, "nearest_and_most_shifted_atoms": {"columns": "atom, x, y and z (Å from the defect's middle), Bader charge (e), and initial-state shift (eV; Hf 4f, N 1s, O 1s, Sc 2p and Zr 3d) from its own site in the perfect crystal, or for one of the defect's own atoms from its reference", "rows": ["Sc1 -0.692 0.722 0.475 +2.06 -0.34", "N2 0.693 -0.722 -0.475 -0.98 +2.11", "O3 -0.789 -1.058 -0.486 -0.93 +1.54", "O4 -2.131 1.562 1.685 -1.33 -0.16", "O5 0.570 1.933 1.671 -1.33 -0.06", "Hf6 1.912 -2.264 0.357 +2.61 -0.15", "O7 0.397 1.951 -0.909 -1.35 -0.21", "O8 -0.200 -0.442 2.301 -1.31 -0.26", "Zr9 1.532 0.486 -2.179 +2.64 -0.05", "O10 -2.306 1.518 -0.896 -1.34 -0.13", "O11 0.342 -3.323 -0.935 -1.33 -0.08", "O12 -0.143 -0.522 -3.062 -1.30 -0.10", "Zr13 -0.919 -2.220 -2.263 +2.66 -0.14", "O14 3.533 -1.133 -0.381 -1.33 +0.19", "O15 2.465 -1.179 -2.956 -1.32 -0.08", "O16 2.961 1.460 -0.894 -1.35 -0.04", "O17 0.577 -3.208 -3.474 -1.34 +0.15", "O18 -2.297 -3.352 -0.881 -1.35 +0.17"]}, "references": {"N_O(-1)": "One N lies on a 4-fold site of O, with 2 Hf at 2.09 to 2.18 Å, 2 Zr at 2.10 to 2.17 Å and 4 O at 2.57 to 2.69 Å. The site of O that holds N is of kind 1 of 4, which has 2 Hf at 2.12 to 2.24 Å and 2 Zr at 2.15 to 2.26 Å in the perfect crystal.", "Sc_Hf(-1)": "One Sc lies on a 7-fold site of Hf, with 7 O at 2.07 to 2.33 Å."}, "primitive_cell_Å": ["0.0000 5.0511 0.0000", "-0.0077 0.0000 5.0781", "5.2654 0.0000 -0.0080"], "supercell_matrix": [[-2, 1, -1], [1, -2, -1], [-1, -2, 1]], "nearest_image_Å": 12.5}, "run_times": ["r²SCAN relaxation in VASP, with core levels and a triplet's single point, 3 runs (144 atoms): 953 to 1,362 s each on 16 vCPUs (AMD EPYC, Intel Xeon).", "r²SCAN relaxation of the perfect cell in VASP, with core levels (144 atoms): 748 s on 16 vCPUs (AMD EPYC).", "r²SCAN single point in VASP, and its Bader charges in critic2, 4 runs (144 atoms): 217 to 322 s each on 16 vCPUs (AMD EPYC, Intel Xeon).", "r²SCAN single points without a core hole and with each, in VASP, from a semilocal warm-up, 4 runs (144 atoms): 450 to 1,193 s each on 16 vCPUs (AMD EPYC).", "HSE06 single point without a core hole, in VASP, from a semilocal warm-up, 4 runs (144 atoms): 1,148 to 1,847 s each on 16 vCPUs (AMD EPYC).", "HSE06 single point with a core hole, in VASP, from a semilocal warm-up, 9 runs (144 atoms): 953 to 1,669 s each on 16 vCPUs (AMD EPYC, Intel Xeon).", "PBEsol single points without a core hole and with each, in VASP, from a semilocal warm-up, 4 runs (144 atoms): 316 to 994 s each on 16 vCPUs (AMD EPYC).", "PBEsol single point without a core hole, in VASP, from a semilocal warm-up (144 atoms): 122 s on 16 vCPUs (AMD EPYC)."]}